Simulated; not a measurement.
{"formula": "Ba3Cr2TaO9", "space_group": "Ama2", "property": "dielectric response", "method": {"name": "PBEsol+U (U = 2.8 eV on Cr) perturbation theory, at 0 K", "program": "dft", "known_error": "In our tests of PBEsol on magnetic insulators, nearly all with a U, the electronic permittivity was typically 17% above the measured one (17 crystals, whose mean errors ran from 5 to 40%), and the static one typically 15% off, mostly too high, and at worst by about 43% (19, many measured at room temperature)."}, "notes": ["The values leave out spin–orbit coupling.", "The remaining notes are on the crystal's structure and ground state.", "The crystal's structure is within 0.1 Å of space group P6_3/mmc.", "r²SCAN+U can choose the wrong magnetic order, or give one to a crystal that really has none.", "With a U, an order of the d orbitals can distort a crystal far more than it really does."], "values": {"static_permittivity": null, "electronic_permittivity": null, "ionic_permittivity": null, "refractive_index": null, "principal_refractive_indices": null, "birefringence": null, "reflectance_below_the_gap": null, "electronic_polarisability_Å3_per_formula_unit": null, "static_permittivity_tensor": null, "electronic_permittivity_tensor": null, "born_charges_e": null, "infrared_active_frequencies_cm-1": null, "permittivity_that_each_adds": null, "other_optical_frequencies_cm-1": null, "highest_polar_longitudinal_frequency_cm-1": null}, "structure": {"cell": {"a": 14.053, "b": 9.918, "c": 5.709}, "sites": [["Ba", "4b", 0.25, 0.0013, 0], ["Ba", "8c", 0.0973, 0.1668, 0.4973], ["Cr", "8c", 0.1584, 0.3341, 0.9995], ["Ta", "4a", 0, 0, 0.9986], ["O", "4b", 0.25, 0.2592, 0.2201], ["O", "4b", 0.25, 0.2621, 0.7822], ["O", "4b", 0.25, 0.4814, 0.997], ["O", "8c", 0.0808, 0.1648, 0.9961], ["O", "8c", 0.0807, 0.4169, 0.2464], ["O", "8c", 0.0808, 0.4177, 0.7435]], "relaxed_in": "r²SCAN+U (U = 1 eV on Cr)", "starting_structure": "a guess, made by putting other elements into another crystal's structure, and relaxing or resizing it with learned potentials"}, "ground_state": {"method": "r²SCAN+U", "program": "dft", "energy_above_hull_meV_per_atom": 13, "magnetic_order": "antiferromagnetic"}, "notes_on_the_results": {"notes": ["No permittivity is given. In r²SCAN+U the gap is under 0.3 eV, so the crystal was relaxed again in PBEsol+U, with a U of 2.8 eV on Cr. These results are for that crystal, and the structure that is given is the one from which it began. The new cell is 1.8% smaller, and its gap on the k-mesh is 0.06 eV. In PBEsol+U the crystal has no gap, so it screens a steady field completely.", "The remaining notes are on the crystal's structure and ground state.", "The crystal's relaxation began in space group P6_3/mmc with 30 atoms in the primitive cell, and didn't keep that symmetry.", "In our tests on oxides of tetravalent or pentavalent Cr, so narrow a gap in r²SCAN with a U was typically a quarter of HSE06's. So it may be several times too narrow, though the only one that we could set against measurement was too wide."]}, "run_times": {"this_property": ["PBEsol+U single point, 6 runs (30 atoms, 24 k-points, spin-polarised): 45 to 56 s each on 4 vCPUs (AMD EPYC), summing to 5.2 min.", "PBEsol+U search for the lowest filling of the orbitals (30 atoms, 9 k-points, spin-polarised, light settings): 3.3 min on 4 vCPUs (AMD EPYC).", "PBEsol+U relaxation, 3 runs (30 atoms, spin-polarised): from 66 s (50 k-points, 8 steps) to 2.3 min (240 k-points, 2 steps) on 16 vCPUs (AMD EPYC), summing to 5.7 min.", "PBEsol+U single point with band energies, 2 runs (30 atoms, 240 k-points, spin-polarised): 91 s (bands at 22 k-points) and 3.0 min (bands at 188 k-points) on 16 vCPUs (AMD EPYC).", "Together these used 3.3 vCPU-hours."]}}